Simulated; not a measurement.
{"formula": "K2NaFeF6", "space_group": "Fm-3m", "property": "electronic permittivity and Born charges", "method": {"name": "HSE06 perturbation theory, with the ions held, on the structure from r²SCAN+U (U = 2.5 eV on Fe), in its magnetic order and averaged over that order's domains", "program": "dft", "known_error": "In our tests of HSE06 on 15 magnetic insulators, beside four in which it gave no value or didn't finish, the electronic permittivity was typically 6% from the measured one, and no crystal's mean error was much over 10%, except in two compounds of Eu, whose values were 20 and 51% too high."}, "notes": ["The indices and the reflectance, at normal incidence, hold well below the gap and above the vibrations, and the polarisability is by Clausius and Mossotti's relation.", "Tensors have x along a and y in the plane of a and b, and a Born tensor is that of the atom at its site's listed position, with a row for each direction of the field.", "The remaining notes are on the crystal's structure and ground state.", "In our tests on five chlorides and bromides, the gap in r²SCAN with a U was up to 1.5 eV too narrow. We have tested no fluoride, whose gap may be several eV too narrow.", "r²SCAN+U can choose the wrong magnetic order, or give one to a crystal that really has none."], "caution": "Some of these results are doubtful; see the notes after them.", "values": {"electronic_permittivity": 2.06, "refractive_index": 1.44, "principal_refractive_indices": [1.435, 1.435, 1.435], "birefringence": 0.0, "reflectance_below_the_gap": 0.032, "electronic_polarisability_Å3_per_formula_unit": 8.88, "electronic_permittivity_tensor": [[2.06, 0, 0], [0, 2.06, 0], [0, 0, 2.06]], "born_charges_e": [{"site": "K", "mean": 1.18}, {"site": "Na", "mean": 1.16}, {"site": "Fe", "mean": 3.07}, {"site": "F", "mean": -1.1, "tensor": [[-1.57, 0, 0], [0, -0.86, 0], [0, 0, -0.86]]}]}, "structure": {"cell": {"a": 8.293}, "sites": [["K", "8c", 0.25, 0.25, 0.25], ["Na", "4a", 0, 0, 0], ["Fe", "4b", 0.5, 0.5, 0.5], ["F", "24e", 0.2666, 0, 0]], "relaxed_in": "r²SCAN+U (U = 2.5 eV on Fe)", "starting_structure": "a calculated one from the Materials Project"}, "ground_state": {"method": "r²SCAN+U", "program": "dft", "energy_above_hull_meV_per_atom": 0, "magnetic_order": "antiferromagnetic"}, "notes_on_the_results": {"notes": ["The structure's stability wasn't tested in HSE06. In r²SCAN+U a vibration at Γ is imaginary, at 38i cm⁻¹."]}, "run_times": {"this_property": ["HSE06 single point (20 atoms, 8 k-points, spin-polarised): 12 s on 16 vCPUs (AMD EPYC).", "HSE06 DFPT permittivity and Born charges with their ground state (20 atoms, 8 k-points, further k-points of its own for the field's response, spin-polarised): 3.0 min on 16 vCPUs (Intel Xeon).", "Together these used 51 vCPU-minutes."]}}